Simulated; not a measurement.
{"material": "amorphous SiO₂/largely crystalline HfO₂ with an oxide layer of 50% Gd and 50% La", "family": "dipole layers between amorphous silica and largely crystalline hafnia", "design": {"dopant": "La", "codopant": "Gd", "share": 50}, "added_cations_1e14_per_cm2": {"Gd": 3.63, "La": 3.63}, "method": "Learned potentials made this structure. NEP89 quenched the two films, and PET-MAD relaxed them, and then, with every mass set to 25 u, melted the middle of the stack at 5000 K, held it at 3200 K for 4.5 ps, cooled it to 1400 K in 9 ps and then to 100 K, and relaxed it. r²SCAN in VASP at 420 eV (PAW, Γ point, dipole correction) then relaxed it for up to 12 steps, towards 0.12 eV/Å. Atoms tagged 0 stayed where the potentials put them, and those tagged 2 moved as one body. A threshold shift is the vacuum step of a blank, which is the same stack with a layer of HfO₂, less this stack's. The learned potential is poor for open 4f shells, so it melted Y in place of Gd, and only the DFT relaxation tells the two apart. There Gd is trivalent, with its 4f electrons held in the core, so their levels are left out of the gap. Our DFT code has no PAW file of Eu, Gd or Yb with 4f in the core, so VASP calculated these cells. The undoped ones are our DFT code's.", "check_against_measurements": "This method missed its check: for six elements, differences between mean shifts were 0.32 V off, where 0.25 was allowed and predicting no change gives 0.44. That supports a large change's direction, and not its size. The other quantities are unchecked. Measured with Gd alone, in other stacks: about −0.35 V from a cap of unknown dose, though +0.11 V without the gate's silicon overlayer (Caraveo-Frescas et al., Applied Physics Letters, 2012).", "limits": "There is no silicon channel, gate metal or fixed charge, and the layer was put at the interface by hand. The potentials have no explicit long-range electrostatics. PET-MAD's energies favour large dipoles more than r²SCAN's do, so it probably exaggerates differences between layers. The slab's free faces can set its gap. The melt's height is fixed by an assumed volume for each oxide, which the added thickness mostly repeats.", "note": "This is one small glass. Its step scatters from glass to glass by 0.6 to 1.2 V, depending on the layer, so only the mean of many is a prediction. A state's shares are of its weight inside VASP's PAW spheres, and another division would give other shares.", "zero_of_the_shifts": "The blank only adds HfO₂ to HfO₂, which should shift nothing, yet its vacuum step lies 0.26 ± 0.05 V from that of the stack with no layer, for an unknown cause. So the zero of these shifts is unsure by about that much, and those from the blank were mostly more negative than the measured ones.", "threshold_shift_of_all_cells_V": {"mean": -0.617, "standard_error": 0.077, "cells": 128, "mean_from_the_stack_with_no_layer": -0.352}, "r2SCAN": {"vacuum_step_hafnia_less_silica_eV": -0.494, "slab_gap_eV": 4.275, "highest_filled_state_shares": {"Si": 0.0, "O": 0.94, "Hf": 0.03, "La": 0.03, "Gd": 0.01}, "lowest_empty_state_shares": {"Si": 0.23, "O": 0.44, "Hf": 0.06, "La": 0.12, "Gd": 0.15}, "threshold_shift_V": -1.527, "largest_force_left_eV_per_angstrom": 0.386, "dopants": {"Gd": {"effective_coordination_number": 4.68, "oxygen_bond_angstrom": 2.224, "share_of_its_oxygens_on_Si": 0.37, "share_of_its_oxygens_on_Hf": 0.63}, "La": {"effective_coordination_number": 5.34, "oxygen_bond_angstrom": 2.442, "share_of_its_oxygens_on_Si": 0.37, "share_of_its_oxygens_on_Hf": 0.63}}, "Si_O_Si_bridges": 42, "oxygens_on_one_Si": 12, "O_O_bonds": 0}, "structure_from_the_learned_potentials": {"cell_angstrom": [10.5, 10.5, 29.0], "elements": "Si O O Si O O Si O O O O O O O O O O O Si Si O Si O O O O Si Si O O Si O O Si Si O Si O Si Si O O O O Si Si O O O O O O O Si Si O O O Si Si Si O O Si O O O Si O O O Si O Hf Hf O Hf O O O Hf O O Hf O O O O O O Hf Hf Hf O O O O Hf O Hf Hf O O Hf Hf O O Hf O Hf Hf O Hf O Hf O Hf O O O O O Hf O O Hf O O O Hf O O O O O O O O O O O Hf O Hf La Gd O O O Gd O O La Gd La O O O La O Gd O O O", "tags": "11011001011100100110111101100100010001010000011110010010001101101000101011122212211221222112121122221112122112222112111122112212112121122122111211111111111111111111", "positions_angstrom": [[4.068, 9.662, 11.316], [3.48, 6.738, 9.595], [6.627, 9.704, 5.231], [9.441, 1.638, 11.736], [8.277, 6.27, 11.973], [6.718, 4.893, 7.425], [4.509, 2.993, 8.138], [5.875, 2.936, 9.044], [7.6, 8.615, 7.523], [0.103, 0.497, 12.228], [6.758, 4.233, 12.365], [6.999, 9.098, 10.349], [5.556, 5.339, 5.088], [1.045, 4.351, 5.748], [4.067, 9.797, 9.712], [8.348, 3.036, 8.088], [1.243, 9.675, 5.362], [7.559, 4.809, 9.911], [2.676, 3.913, 12.086], [0.204, 8.68, 6.138], [4.034, 8.087, 11.776], [7.034, 9.922, 11.819], [0.828, 8.374, 12.201], [0.075, 4.95, 9.993], [4.457, 6.346, 7.207], [7.919, 0.846, 11.588], [4.122, 6.579, 11.081], [7.862, 9.688, 6.308], [9.864, 2.401, 6.051], [1.91, 3.329, 10.729], [4.021, 10.445, 8.248], [7.293, 3.114, 5.64], [2.915, 6.08, 5.115], [0.594, 3.442, 9.74], [3.371, 5.82, 8.27], [4.822, 3.277, 6.558], [7.117, 3.914, 8.669], [8.98, 10.311, 9.076], [1.555, 5.878, 6.004], [7.063, 5.412, 11.346], [3.652, 4.265, 8.688], [3.831, 10.454, 5.127], [1.917, 5.953, 7.585], [3.85, 1.557, 8.337], [6.113, 4.17, 6.086], [1.136, 9.856, 11.681], [5.688, 6.238, 11.025], [3.387, 5.976, 15.254], [5.408, 10.484, 11.838], [1.891, 1.73, 5.98], [5.171, 9.845, 7.266], [2.705, 10.263, 12.01], [8.015, 0.734, 6.796], [0.844, 2.901, 6.485], [4.782, 5.576, 16.053], [9.223, 9.119, 5.63], [2.683, 10.059, 7.412], [0.941, 3.118, 8.098], [10.311, 9.387, 9.154], [8.002, 8.971, 9.101], [2.395, 0.167, 5.925], [1.677, 4.0, 13.363], [7.284, 9.193, 13.175], [8.362, 2.306, 6.617], [1.021, 9.856, 10.054], [4.749, 7.971, 5.208], [0.517, 7.113, 5.747], [4.431, 6.442, 5.593], [9.364, 8.065, 9.682], [0.293, 8.938, 7.745], [10.016, 2.302, 10.351], [5.069, 9.499, 5.667], [2.25, 1.591, 18.145], [9.021, 0.297, 17.97], [8.798, 3.673, 18.379], [3.692, 9.087, 22.093], [4.81, 7.338, 22.382], [6.175, 0.335, 23.854], [1.806, 10.491, 15.372], [3.691, 5.592, 22.093], [4.807, 0.337, 22.379], [7.992, 0.224, 16.326], [2.304, 3.026, 15.9], [7.473, 9.081, 23.482], [3.692, 2.089, 22.091], [10.245, 3.758, 20.163], [8.943, 5.584, 22.094], [6.219, 2.081, 21.896], [8.617, 0.331, 23.904], [4.674, 6.104, 17.675], [3.092, 0.052, 16.873], [2.224, 9.085, 23.486], [3.172, 3.384, 17.671], [3.368, 3.839, 23.906], [4.825, 2.212, 18.178], [7.362, 3.927, 19.669], [8.617, 3.83, 23.903], [4.807, 3.84, 22.379], [8.622, 7.333, 23.91], [7.47, 2.08, 23.48], [6.301, 9.022, 19.792], [4.816, 0.336, 15.97], [2.738, 9.599, 18.821], [2.222, 2.088, 23.482], [3.765, 7.826, 18.349], [0.926, 3.838, 23.855], [8.944, 9.081, 22.093], [1.058, 8.974, 19.744], [2.154, 7.129, 19.416], [10.061, 7.333, 22.385], [10.057, 3.832, 22.38], [0.973, 9.076, 21.902], [7.472, 5.582, 23.482], [10.232, 3.945, 15.357], [0.989, 5.461, 19.445], [3.374, 7.34, 23.912], [0.985, 2.141, 19.692], [5.473, 8.913, 17.997], [7.573, 1.667, 18.556], [8.122, 9.53, 19.187], [6.22, 9.079, 21.898], [6.18, 7.333, 23.856], [6.015, 2.212, 19.786], [4.859, 3.791, 20.32], [6.176, 3.836, 23.854], [2.222, 5.588, 23.485], [10.285, 7.356, 20.21], [0.969, 2.081, 21.898], [2.226, 3.794, 19.546], [1.472, 4.967, 15.441], [6.22, 5.583, 21.897], [5.366, 0.315, 20.273], [0.97, 5.582, 21.9], [10.118, 2.077, 18.119], [3.234, 8.498, 16.514], [3.368, 0.339, 23.904], [8.942, 2.08, 22.09], [7.381, 7.17, 19.592], [0.93, 7.332, 23.861], [0.926, 0.337, 23.855], [0.13, 0.317, 20.196], [8.955, 7.533, 18.471], [4.837, 7.504, 20.197], [10.058, 0.332, 22.38], [0.703, 2.001, 14.541], [5.897, 2.313, 12.583], [10.39, 9.103, 18.092], [8.2, 7.726, 16.703], [9.712, 5.571, 18.325], [6.282, 1.961, 16.469], [1.781, 5.117, 17.478], [9.351, 2.612, 12.981], [2.308, 8.115, 14.444], [10.212, 6.576, 11.269], [8.018, 4.492, 14.609], [6.692, 2.561, 14.455], [6.062, 6.228, 15.323], [3.18, 5.518, 11.856], [6.621, 8.79, 15.661], [4.777, 3.979, 16.355], [5.928, 5.566, 19.636], [7.728, 3.779, 16.758], [0.766, 6.676, 14.692], [3.925, 2.954, 12.333]]}, "structure_after_r2SCAN": {"cell_angstrom": [10.5, 10.5, 29.0], "elements": "Si O O Si O O Si O O O O O O O O O O O Si Si O Si O O O O Si Si O O Si O O Si Si O Si O Si Si O O O O Si Si O O O O O O O Si Si O O O Si Si Si O O Si O O O Si O O O Si O Hf Hf O Hf O O O Hf O O Hf O O O O O O Hf Hf Hf O O O O Hf O Hf Hf O O Hf Hf O O Hf O Hf Hf O Hf O Hf O Hf O O O O O Hf O O Hf O O O Hf O O O O O O O O O O O Hf O Hf La Gd O O O Gd O O La Gd La O O O La O Gd O O O", "tags": "11011001011100100110111101100100010001010000011110010010001101101000101011122212211221222112121122221112122112222112111122112212112121122122111211111111111111111111", "positions_angstrom": [[4.04, 9.544, 11.289], [3.497, 6.739, 9.577], [6.627, 9.704, 5.231], [9.414, 1.499, 11.677], [8.197, 6.18, 12.084], [6.718, 4.893, 7.425], [4.509, 2.993, 8.138], [5.878, 2.928, 9.052], [7.6, 8.615, 7.523], [0.069, 0.372, 12.201], [6.825, 4.045, 12.149], [6.925, 8.959, 10.247], [5.556, 5.339, 5.088], [1.045, 4.351, 5.748], [4.064, 9.747, 9.69], [8.348, 3.036, 8.088], [1.243, 9.675, 5.362], [7.539, 4.913, 9.83], [2.589, 3.752, 11.909], [0.204, 8.68, 6.138], [3.944, 7.975, 11.786], [7.033, 9.747, 11.71], [0.826, 8.309, 12.108], [0.038, 4.814, 10.096], [4.457, 6.346, 7.207], [7.924, 0.653, 11.482], [4.039, 6.466, 11.08], [7.862, 9.688, 6.308], [9.864, 2.401, 6.051], [1.946, 3.134, 10.532], [4.021, 10.445, 8.248], [7.293, 3.114, 5.64], [2.915, 6.08, 5.115], [0.546, 3.343, 9.724], [3.371, 5.82, 8.27], [4.822, 3.277, 6.558], [7.117, 3.914, 8.669], [8.973, 10.227, 9.092], [1.555, 5.878, 6.004], [7.042, 5.369, 11.315], [3.652, 4.265, 8.688], [3.831, 10.454, 5.127], [1.917, 5.953, 7.585], [3.85, 1.557, 8.337], [6.113, 4.17, 6.086], [1.143, 9.8, 11.627], [5.596, 6.108, 11.099], [3.169, 5.486, 14.743], [5.414, 10.281, 11.801], [1.891, 1.73, 5.98], [5.171, 9.845, 7.266], [2.703, 10.203, 11.946], [8.015, 0.734, 6.796], [0.844, 2.901, 6.485], [4.584, 5.04, 15.459], [9.223, 9.119, 5.63], [2.683, 10.059, 7.412], [0.941, 3.118, 8.098], [10.299, 9.278, 9.18], [8.024, 8.864, 9.091], [2.395, 0.167, 5.925], [1.484, 3.671, 13.068], [7.33, 8.911, 12.984], [8.362, 2.306, 6.617], [1.028, 9.822, 10.011], [4.749, 7.971, 5.208], [0.517, 7.113, 5.747], [4.431, 6.442, 5.593], [9.353, 7.962, 9.677], [0.293, 8.938, 7.745], [9.983, 2.168, 10.299], [5.069, 9.499, 5.667], [2.296, 0.972, 17.583], [9.127, -0.357, 17.45], [8.793, 3.019, 17.815], [3.659, 8.389, 21.392], [4.776, 6.641, 21.681], [6.142, -0.362, 23.154], [1.887, 9.986, 15.1], [3.658, 4.894, 21.393], [4.774, -0.36, 21.679], [8.334, -0.307, 15.681], [2.081, 2.564, 15.447], [7.44, 8.383, 22.782], [3.659, 1.392, 21.391], [10.219, 3.049, 19.512], [8.91, 4.887, 21.393], [6.186, 1.384, 21.195], [8.584, -0.366, 23.204], [4.592, 5.508, 17.08], [3.324, -0.537, 16.465], [2.191, 8.388, 22.786], [3.151, 2.811, 17.106], [3.335, 3.141, 23.205], [4.792, 1.451, 17.455], [7.408, 3.146, 19.182], [8.584, 3.132, 23.203], [4.774, 3.142, 21.679], [8.589, 6.635, 23.21], [7.436, 1.383, 22.78], [6.307, 8.31, 19.147], [4.962, -0.394, 15.317], [2.722, 8.966, 18.303], [2.189, 1.39, 22.781], [3.71, 7.158, 17.842], [0.893, 3.14, 23.155], [8.911, 8.383, 21.392], [1.019, 8.302, 19.103], [2.119, 6.516, 18.909], [10.028, 6.635, 21.684], [10.024, 3.135, 21.68], [0.94, 8.378, 21.202], [7.439, 4.884, 22.782], [10.055, 3.536, 15.314], [0.951, 4.84, 18.863], [3.34, 6.642, 23.212], [0.993, 1.492, 19.05], [5.383, 8.317, 17.416], [7.628, 0.973, 17.947], [8.065, 8.792, 18.392], [6.187, 8.381, 21.198], [6.147, 6.635, 23.155], [6.001, 1.497, 19.111], [4.817, 3.06, 19.586], [6.143, 3.138, 23.153], [2.188, 4.89, 22.785], [10.233, 6.704, 19.542], [0.936, 1.384, 21.197], [2.164, 3.157, 18.936], [1.288, 4.482, 14.952], [6.187, 4.885, 21.197], [5.362, -0.381, 19.598], [0.937, 4.884, 21.199], [10.17, 1.455, 17.39], [3.267, 7.929, 16.033], [3.335, -0.359, 23.204], [8.908, 1.382, 21.389], [7.374, 6.497, 18.897], [0.897, 6.634, 23.16], [0.893, -0.36, 23.154], [0.01, -0.342, 19.449], [8.945, 6.849, 17.784], [4.853, 6.804, 19.545], [10.025, -0.366, 21.68], [0.292, 1.38, 14.715], [5.849, 2.166, 12.156], [10.393, 8.384, 17.42], [8.241, 6.802, 15.972], [9.676, 4.904, 17.792], [6.393, 1.264, 15.856], [1.803, 4.648, 16.977], [9.284, 2.441, 12.933], [2.182, 7.711, 14.126], [10.3, 6.266, 11.689], [7.943, 4.265, 14.364], [6.717, 2.232, 14.02], [5.836, 5.745, 14.719], [2.982, 5.427, 11.741], [6.62, 8.14, 15.136], [4.593, 3.437, 15.739], [5.989, 4.818, 18.877], [7.424, 3.381, 16.465], [0.534, 6.094, 13.882], [3.934, 2.96, 12.148]]}, "run_times": ["melt and quench of 2 cells with the learned potential PET-MAD, 64 runs (164 atoms): 2,233 to 5,214 s each on 4 vCPUs (AMD EPYC, Intel Xeon).", "r²SCAN relaxation in VASP, 128 runs (164 atoms): 1,324 to 6,794 s each on 16 vCPUs (AMD EPYC, Intel Xeon).", "HSE06 single point in VASP, 4 runs (164 atoms): 1,535 to 2,508 s each on 16 vCPUs (AMD EPYC)."]}